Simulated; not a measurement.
{"material": "RhSn on Si(111)", "family": "metallic compounds on silicon and germanium", "design": {"semiconductor": "Si", "face": "(111)", "contact": "RhSn"}, "name": "RhSn on Si(111)", "semiconductor": "Si", "semiconductor_face": "(111)", "contact": "RhSn", "contact_structure": "relaxed from COD 1538742", "contact_space_group": "P2_13", "spin": "none, so any magnetic order is left out", "terminating_element": null, "segregated_element": null, "method": "Periodic cells of alternating semiconductor and contact, each with two interfaces and its own orientation of the contact, which takes the strain. The learned potential PET-MAD chose each cell's endings and arrangement. Our DFT code then relaxed all but the semiconductor's middle in r²SCAN (PAW, 480 eV). A barrier joins r²SCAN's Fermi level to the bulk's HSE06 band edges through the electrostatic potential in that middle, with spin–orbit coupling in the valence edge. It and the interface energy are means of the cell's two interfaces. The interface energy is against the bulk semiconductor and the strained contact, whose strain energy is the learned potential's, at the chemical potentials given, which are in the middle of any range that is left free, and against the pure element for any added atoms. That with no reservoir has each cell at the potentials that favour it least, of those that the two crystals allow. A relaxation has settled once its forces are under 0.12 eV/Å and the next step promises under 0.03 eV, or once they are under 0.35 eV/Å and two steps have gained under 0.03 eV.", "check_against_measurements": {"summary": "This method failed its comparison with measurements on such contacts. Against published barriers of 12 compound contacts on Si and Ge, half of them sputtered nitrides and most with one reading, it was 0.30 eV off (root mean square). The difference between two contacts was 0.36 eV off, which is worse than the 0.26 eV of predicting none, and had the right sign in only 7 of 18 pairs that differ by 0.2 eV or more. Three of the nitrides, including the worst miss, had an amorphous layer at the interface, which the calculation lacks, but it fails without them too. SiGe and interface energies are unchecked. So these values are this method's, and aren't known to be a real contact's.", "properties": {}}, "notes": ["every interface is clean and at 0 K; the search lets the outer 3 to 4 Å of each crystal mix, which for a reactive metal can take up most or all of the contact, as that may be only 11 Å thick", "the search is short and can miss the lowest arrangement, and the barriers have no image lowering or band bending", "the k-mesh is shifted to leave out the zone's centre, so states at a band's very edge aren't sampled; a negative barrier means that the Fermi level lies in the band, and its size is rough", "VASP supplied the band edges' small steps from the k-mesh to the true extrema, and the spin–orbit shift"], "caution": "Some of these results are doubtful; see the notes after them.", "electron_barrier_eV": 0.7, "hole_barrier_eV": 0.42, "hse06_band_gap_eV": 1.12, "interface_energy_J_per_m2": 0.05, "interface_energy_with_no_reservoir_J_per_m2": 0.58, "values_are": "means over the cells", "cells_without_a_result": 0, "barrier_standard_error_eV": 0.15, "barrier_standard_error_is": "from these cells' scatter", "chemical_potentials_against_the_elements_eV": {"Si": 0.0, "Rh": -0.52, "Sn": -0.52}, "cells": [{"contact_face": "(111)", "contact_strains_percent": [5.5, 5.5], "area_angstrom2": 51.3, "formula": "Rh23Si59Sn17", "electron_barrier_eV": 0.84, "hole_barrier_eV": 0.27, "interface_energy_J_per_m2": -0.01, "rough_electron_barriers_at_the_semiconductors_upper_and_lower_faces_from_the_field_in_its_middle_eV": [0.77, 0.92], "depth_of_the_deepest_atom_whose_bonding_differs_from_the_bulks_angstrom": 3.9, "k_mesh": [4, 4, 1], "largest_force_eV_per_angstrom": 0.063, "relaxation_settled": true, "thickest_mixed_layer_angstrom": 2.1, "contact_atoms": 40, "contact_atoms_over_3.6_angstrom_from_the_semiconductors": 21, "structure_from_the_learned_potential": {"lattice_angstrom": [[7.693, 0.0, 0.0], [-3.846, 6.662, 0.0], [-0.175, -0.068, 36.232]], "species": ["Sn", "Rh", "Sn", "Sn", "Sn", "Rh", "Rh", "Rh", "Si", "Sn", "Rh", "Rh", "Si", "Si", "Si", "Rh", "Si", "Si", "Si", "Si", "Si", "Si", "Si", "Si", "Si", "Si", "Si", "Si", "Si", "Si", "Si", "Si", "Si", "Si", "Si", "Si", "Si", "Si", "Si", "Si", "Si", "Si", "Si", "Si", "Si", "Si", "Si", "Si", "Si", "Si", "Si", "Si", "Si", "Si", "Si", "Si", "Si", "Si", "Si", "Si", "Si", "Si", "Si", "Si", "Si", "Si", "Si", "Rh", "Si", "Si", "Si", "Rh", "Rh", "Si", "Rh", "Sn", "Rh", "Sn", "Sn", "Sn", "Rh", "Rh", "Rh", "Sn", "Rh", "Sn", "Sn", "Sn", "Rh", "Rh", "Rh", "Sn", "Rh", "Sn", "Sn", "Sn", "Rh", "Rh", "Rh"], "cartesian_positions_angstrom": [[-0.943, 5.4, -15.807], [3.025, 3.306, -15.63], [4.725, 1.293, -14.865], [3.677, 5.839, -14.82], [0.555, 2.66, -14.602], [1.155, 5.311, -14.089], [2.004, 0.528, -13.974], [-1.835, 3.403, -13.624], [-0.858, 5.379, -12.786], [3.822, 3.544, -11.922], [7.248, 0.014, -12.255], [4.275, 0.818, -12.244], [6.324, 2.015, -11.753], [1.602, 5.282, -11.79], [1.683, 1.312, -11.743], [-1.456, 4.096, -10.755], [0.971, 3.372, -10.546], [-3.012, 6.057, -10.392], [-0.616, 6.464, -10.377], [-1.872, 3.407, -8.455], [3.915, 6.58, -8.22], [1.83, 3.34, -8.292], [3.858, 0.033, -8.146], [5.836, 1.174, -7.564], [3.851, 4.362, -7.485], [1.915, 1.132, -7.43], [-0.037, 4.462, -7.41], [1.923, 1.11, -5.104], [0.0, 4.442, -5.104], [5.77, 1.11, -5.104], [3.846, 4.442, -5.104], [3.846, 2.221, -4.318], [1.923, 5.552, -4.318], [0.0, 2.221, -4.318], [-1.923, 5.552, -4.318], [3.846, 2.221, -1.963], [1.923, 5.552, -1.963], [0.0, 2.221, -1.963], [-1.923, 5.552, -1.963], [-1.923, 3.331, -1.178], [-3.846, 6.662, -1.178], [1.923, 3.331, -1.178], [0.0, 6.662, -1.178], [-1.923, 3.331, 1.178], [-3.846, 6.662, 1.178], [1.923, 3.331, 1.178], [0.0, 6.662, 1.178], [0.0, 4.442, 1.963], [1.923, 1.11, 1.963], [3.846, 4.442, 1.963], [5.77, 1.11, 1.963], [0.0, 4.442, 4.318], [1.923, 1.11, 4.318], [3.846, 4.442, 4.318], [5.77, 1.11, 4.318], [1.923, 5.552, 5.104], [3.846, 2.221, 5.104], [-1.923, 5.552, 5.104], [0.0, 2.221, 5.104], [-1.85, 5.505, 7.463], [1.98, 5.572, 7.48], [3.816, 2.183, 7.45], [-0.08, 2.193, 7.464], [1.848, 3.331, 8.232], [0.047, 6.646, 8.298], [-3.728, 6.646, 8.333], [5.696, 3.315, 8.373], [0.17, 2.836, 9.99], [2.458, 2.047, 10.46], [3.581, 4.796, 10.401], [6.246, 0.958, 10.45], [4.049, 0.183, 10.634], [4.927, 2.921, 10.613], [1.282, 4.719, 10.883], [0.714, 0.251, 10.766], [-1.422, 5.014, 11.617], [2.814, 3.409, 12.435], [0.281, 2.493, 12.806], [4.616, 1.431, 12.993], [3.44, 5.921, 13.056], [0.786, 5.389, 13.302], [1.977, 0.543, 13.688], [5.662, 3.721, 13.794], [2.794, 3.15, 14.99], [6.554, 0.955, 14.997], [-2.947, 5.725, 15.752], [3.983, 0.181, 15.696], [-0.349, 3.53, 15.8], [4.815, 3.01, 16.688], [1.555, 1.517, 16.629], [1.832, 4.979, 16.617], [6.611, 1.0, 17.678], [-1.09, 5.422, 17.78], [0.846, 3.509, 18.675], [3.999, 4.691, 18.595], [3.451, 1.363, 18.564], [0.906, 0.868, 19.491], [1.624, 6.028, 19.426], [5.854, 2.826, 19.598]]}, "structure_relaxed_in_r2scan": {"lattice_angstrom": [[7.693, 0.0, 0.0], [-3.846, 6.662, 0.0], [-0.235, -0.02, 36.275]], "species": ["Sn", "Rh", "Sn", "Sn", "Sn", "Rh", "Rh", "Rh", "Si", "Sn", "Rh", "Rh", "Si", "Si", "Si", "Rh", "Si", "Si", "Si", "Si", "Si", "Si", "Si", "Si", "Si", "Si", "Si", "Si", "Si", "Si", "Si", "Si", "Si", "Si", "Si", "Si", "Si", "Si", "Si", "Si", "Si", "Si", "Si", "Si", "Si", "Si", "Si", "Si", "Si", "Si", "Si", "Si", "Si", "Si", "Si", "Si", "Si", "Si", "Si", "Si", "Si", "Si", "Si", "Si", "Si", "Si", "Si", "Rh", "Si", "Si", "Si", "Rh", "Rh", "Si", "Rh", "Sn", "Rh", "Sn", "Sn", "Sn", "Rh", "Rh", "Rh", "Sn", "Rh", "Sn", "Sn", "Sn", "Rh", "Rh", "Rh", "Sn", "Rh", "Sn", "Sn", "Sn", "Rh", "Rh", "Rh"], "cartesian_positions_angstrom": [[-0.857, 5.402, -15.828], [3.074, 3.2, -15.654], [4.787, 1.225, -14.874], [3.766, 5.673, -14.754], [0.594, 2.624, -14.574], [1.196, 5.272, -14.049], [2.038, 0.472, -13.979], [-1.824, 3.262, -13.544], [-0.838, 5.285, -12.793], [3.839, 3.541, -11.868], [7.283, 0.204, -12.308], [4.29, 0.771, -12.237], [6.202, 2.002, -11.538], [1.714, 5.328, -11.774], [1.738, 1.349, -11.723], [-1.478, 4.128, -10.718], [0.94, 3.459, -10.535], [-3.04, 6.08, -10.433], [-0.598, 6.43, -10.386], [-1.89, 3.434, -8.419], [3.888, 6.584, -8.243], [1.822, 3.354, -8.283], [3.85, 0.045, -8.15], [5.822, 1.193, -7.565], [3.831, 4.374, -7.481], [1.892, 1.138, -7.441], [-0.045, 4.477, -7.404], [1.923, 1.11, -5.104], [0.0, 4.442, -5.104], [5.77, 1.11, -5.104], [3.846, 4.442, -5.104], [3.846, 2.221, -4.318], [1.923, 5.552, -4.318], [0.0, 2.221, -4.318], [-1.923, 5.552, -4.318], [3.846, 2.221, -1.963], [1.923, 5.552, -1.963], [0.0, 2.221, -1.963], [-1.923, 5.552, -1.963], [-1.923, 3.331, -1.178], [-3.846, 6.662, -1.178], [1.923, 3.331, -1.178], [0.0, 6.662, -1.178], [-1.923, 3.331, 1.178], [-3.846, 6.662, 1.178], [1.923, 3.331, 1.178], [0.0, 6.662, 1.178], [0.0, 4.442, 1.963], [1.923, 1.11, 1.963], [3.846, 4.442, 1.963], [5.77, 1.11, 1.963], [0.0, 4.442, 4.318], [1.923, 1.11, 4.318], [3.846, 4.442, 4.318], [5.77, 1.11, 4.318], [1.923, 5.552, 5.104], [3.846, 2.221, 5.104], [-1.923, 5.552, 5.104], [0.0, 2.221, 5.104], [-1.901, 5.503, 7.483], [1.965, 5.6, 7.474], [3.796, 2.198, 7.442], [-0.078, 2.253, 7.444], [1.852, 3.369, 8.24], [0.003, 6.65, 8.26], [-3.765, 6.728, 8.318], [5.659, 3.31, 8.393], [0.213, 2.87, 10.008], [2.479, 2.034, 10.475], [3.622, 4.743, 10.459], [6.216, 0.902, 10.384], [4.018, 0.155, 10.589], [5.036, 2.921, 10.715], [1.322, 4.728, 10.904], [0.681, 0.261, 10.77], [-1.416, 5.059, 11.707], [2.865, 3.363, 12.466], [0.323, 2.465, 12.814], [4.641, 1.369, 12.995], [3.456, 5.903, 13.11], [0.838, 5.36, 13.301], [2.007, 0.448, 13.701], [5.717, 3.626, 13.809], [2.874, 3.119, 15.024], [6.519, 0.882, 15.122], [-2.954, 5.728, 15.804], [3.989, 0.106, 15.716], [-0.319, 3.477, 15.819], [4.86, 3.084, 16.75], [1.57, 1.516, 16.635], [1.864, 4.912, 16.661], [6.604, 1.0, 17.764], [-1.065, 5.423, 17.789], [0.839, 3.512, 18.718], [4.021, 4.696, 18.664], [3.438, 1.389, 18.573], [0.917, 0.891, 19.533], [1.677, 5.986, 19.492], [5.864, 2.862, 19.661]]}}, {"contact_face": "(111)", "contact_strains_percent": [5.5, 5.5], "area_angstrom2": 51.3, "formula": "Rh24Si56Sn17", "electron_barrier_eV": 0.55, "hole_barrier_eV": 0.57, "interface_energy_J_per_m2": 0.11, "rough_electron_barriers_at_the_semiconductors_upper_and_lower_faces_from_the_field_in_its_middle_eV": [0.46, 0.63], "depth_of_the_deepest_atom_whose_bonding_differs_from_the_bulks_angstrom": 4.0, "k_mesh": [4, 4, 1], "largest_force_eV_per_angstrom": 0.105, "relaxation_settled": true, "thickest_mixed_layer_angstrom": 1.1, "contact_atoms": 41, "contact_atoms_over_3.6_angstrom_from_the_semiconductors": 22, "structure_from_the_learned_potential": {"lattice_angstrom": [[7.693, 0.0, 0.0], [-3.846, 6.662, 0.0], [-0.926, 2.702, 35.439]], "species": ["Sn", "Rh", "Sn", "Sn", "Sn", "Rh", "Rh", "Rh", "Rh", "Sn", "Si", "Si", "Si", "Si", "Rh", "Rh", "Si", "Si", "Si", "Si", "Si", "Si", "Si", "Si", "Si", "Si", "Si", "Si", "Si", "Si", "Si", "Si", "Si", "Si", "Si", "Si", "Si", "Si", "Si", "Si", "Si", "Si", "Si", "Si", "Si", "Si", "Si", "Si", "Si", "Si", "Si", "Si", "Si", "Si", "Si", "Si", "Si", "Si", "Si", "Si", "Si", "Si", "Si", "Si", "Rh", "Rh", "Si", "Si", "Si", "Si", "Rh", "Rh", "Rh", "Rh", "Sn", "Sn", "Sn", "Sn", "Rh", "Rh", "Rh", "Sn", "Rh", "Sn", "Sn", "Sn", "Rh", "Rh", "Rh", "Sn", "Rh", "Sn", "Sn", "Sn", "Rh", "Rh", "Rh"], "cartesian_positions_angstrom": [[0.71, 0.18, -14.448], [4.541, 2.396, -14.164], [-0.625, 2.998, -13.416], [3.669, -0.113, -13.345], [2.722, 4.347, -13.451], [6.492, 0.328, -12.528], [-2.524, 4.92, -12.383], [1.823, 1.896, -12.433], [0.778, 4.601, -11.722], [4.316, 2.446, -11.46], [0.576, 0.262, -10.989], [5.167, -0.136, -10.588], [-1.26, 4.069, -10.508], [1.065, 2.755, -10.354], [-1.008, 6.402, -10.553], [6.555, 1.614, -9.921], [0.032, 0.045, -8.364], [1.906, 3.242, -8.222], [5.834, 3.355, -8.225], [-0.121, 6.568, -8.3], [5.692, 1.048, -7.555], [3.837, 4.451, -7.579], [1.913, 1.064, -7.405], [0.042, 4.414, -7.394], [1.923, 1.11, -5.104], [0.0, 4.442, -5.104], [5.77, 1.11, -5.104], [3.846, 4.442, -5.104], [3.846, 2.221, -4.318], [1.923, 5.552, -4.318], [0.0, 2.221, -4.318], [-1.923, 5.552, -4.318], [3.846, 2.221, -1.963], [1.923, 5.552, -1.963], [0.0, 2.221, -1.963], [-1.923, 5.552, -1.963], [-1.923, 3.331, -1.178], [-3.846, 6.662, -1.178], [1.923, 3.331, -1.178], [0.0, 6.662, -1.178], [-1.923, 3.331, 1.178], [-3.846, 6.662, 1.178], [1.923, 3.331, 1.178], [0.0, 6.662, 1.178], [0.0, 4.442, 1.963], [1.923, 1.11, 1.963], [3.846, 4.442, 1.963], [5.77, 1.11, 1.963], [0.0, 4.442, 4.318], [1.923, 1.11, 4.318], [3.846, 4.442, 4.318], [5.77, 1.11, 4.318], [1.923, 5.552, 5.104], [3.846, 2.221, 5.104], [-1.923, 5.552, 5.104], [0.0, 2.221, 5.104], [3.929, 2.182, 7.438], [1.933, 5.538, 7.45], [0.017, 2.225, 7.466], [-1.914, 5.541, 7.524], [1.995, 3.296, 8.067], [0.022, 6.662, 8.277], [7.669, 0.014, 8.317], [-1.908, 3.31, 8.32], [1.901, 6.025, 9.952], [-0.429, 1.986, 10.012], [1.75, 3.295, 10.352], [3.553, 0.051, 10.661], [-2.11, 3.661, 10.702], [-3.574, 6.382, 10.784], [-0.006, 4.482, 11.405], [3.474, 4.256, 11.614], [1.81, 1.249, 11.616], [4.767, 1.745, 11.845], [1.834, 6.115, 12.817], [-0.513, 2.289, 12.869], [-1.444, 5.707, 13.436], [2.996, 2.427, 13.702], [0.896, 4.216, 14.374], [0.824, 0.891, 14.573], [5.314, 3.38, 14.476], [3.536, 5.178, 15.399], [3.611, 0.622, 15.712], [6.161, 1.392, 16.152], [-0.943, 4.729, 16.364], [1.696, 2.522, 16.474], [4.346, 3.266, 17.249], [1.59, 5.239, 17.21], [1.018, 0.01, 17.326], [3.604, 0.656, 18.345], [-0.33, 2.834, 18.339], [2.37, 3.601, 19.211], [6.74, 0.258, 19.118], [-2.187, 4.76, 19.184], [0.62, 5.463, 20.112], [1.564, 0.919, 20.163], [4.691, 2.337, 20.138]]}, "structure_relaxed_in_r2scan": {"lattice_angstrom": [[7.693, 0.0, 0.0], [-3.846, 6.662, 0.0], [-0.87, 2.716, 35.508]], "species": ["Sn", "Rh", "Sn", "Sn", "Sn", "Rh", "Rh", "Rh", "Rh", "Sn", "Si", "Si", "Si", "Si", "Rh", "Rh", "Si", "Si", "Si", "Si", "Si", "Si", "Si", "Si", "Si", "Si", "Si", "Si", "Si", "Si", "Si", "Si", "Si", "Si", "Si", "Si", "Si", "Si", "Si", "Si", "Si", "Si", "Si", "Si", "Si", "Si", "Si", "Si", "Si", "Si", "Si", "Si", "Si", "Si", "Si", "Si", "Si", "Si", "Si", "Si", "Si", "Si", "Si", "Si", "Rh", "Rh", "Si", "Si", "Si", "Si", "Rh", "Rh", "Rh", "Rh", "Sn", "Sn", "Sn", "Sn", "Rh", "Rh", "Rh", "Sn", "Rh", "Sn", "Sn", "Sn", "Rh", "Rh", "Rh", "Sn", "Rh", "Sn", "Sn", "Sn", "Rh", "Rh", "Rh"], "cartesian_positions_angstrom": [[0.688, 0.14, -14.447], [4.482, 2.436, -14.192], [-0.641, 2.93, -13.414], [3.638, -0.092, -13.37], [2.63, 4.353, -13.478], [6.41, 0.28, -12.547], [-2.533, 4.908, -12.411], [1.827, 1.874, -12.364], [0.694, 4.615, -11.688], [4.298, 2.472, -11.501], [0.537, 0.213, -11.032], [5.073, -0.104, -10.603], [-1.32, 4.035, -10.477], [1.002, 2.745, -10.345], [-1.075, 6.351, -10.458], [6.511, 1.549, -9.894], [0.092, 0.022, -8.413], [1.891, 3.253, -8.228], [5.804, 3.336, -8.219], [-0.12, 6.567, -8.249], [5.71, 1.017, -7.552], [3.825, 4.457, -7.575], [1.907, 1.075, -7.402], [0.014, 4.401, -7.389], [1.923, 1.11, -5.104], [0.0, 4.442, -5.104], [5.77, 1.11, -5.104], [3.846, 4.442, -5.104], [3.846, 2.221, -4.318], [1.923, 5.552, -4.318], [0.0, 2.221, -4.318], [-1.923, 5.552, -4.318], [3.846, 2.221, -1.963], [1.923, 5.552, -1.963], [0.0, 2.221, -1.963], [-1.923, 5.552, -1.963], [-1.923, 3.331, -1.178], [-3.846, 6.662, -1.178], [1.923, 3.331, -1.178], [0.0, 6.662, -1.178], [-1.923, 3.331, 1.178], [-3.846, 6.662, 1.178], [1.923, 3.331, 1.178], [0.0, 6.662, 1.178], [0.0, 4.442, 1.963], [1.923, 1.11, 1.963], [3.846, 4.442, 1.963], [5.77, 1.11, 1.963], [0.0, 4.442, 4.318], [1.923, 1.11, 4.318], [3.846, 4.442, 4.318], [5.77, 1.11, 4.318], [1.923, 5.552, 5.104], [3.846, 2.221, 5.104], [-1.923, 5.552, 5.104], [0.0, 2.221, 5.104], [3.968, 2.179, 7.441], [1.999, 5.575, 7.404], [0.084, 2.271, 7.487], [-1.907, 5.551, 7.536], [2.07, 3.347, 8.085], [0.046, 6.653, 8.273], [7.692, 0.054, 8.319], [-1.876, 3.308, 8.334], [1.961, 5.728, 9.815], [-0.466, 1.986, 10.064], [1.73, 3.256, 10.381], [3.67, 0.088, 10.653], [-2.163, 3.613, 10.756], [-3.706, 6.431, 10.821], [-0.064, 4.514, 11.385], [3.474, 4.302, 11.74], [1.812, 1.222, 11.585], [4.723, 1.758, 11.937], [1.621, 6.087, 12.907], [-0.521, 2.268, 12.924], [-1.887, 5.546, 13.12], [2.95, 2.344, 13.766], [0.93, 4.095, 14.406], [0.843, 0.848, 14.607], [5.268, 3.357, 14.485], [3.488, 5.212, 15.458], [3.704, 0.764, 15.891], [6.239, 1.485, 16.246], [-0.941, 4.868, 16.242], [1.703, 2.534, 16.528], [4.465, 3.433, 17.268], [1.553, 5.178, 17.267], [1.063, 0.044, 17.356], [3.671, 0.664, 18.451], [-0.295, 2.836, 18.42], [2.411, 3.623, 19.246], [6.802, 0.24, 19.156], [-2.081, 4.801, 19.217], [0.641, 5.431, 20.181], [1.63, 0.839, 20.234], [4.688, 2.429, 20.167]]}}], "notes_on_the_results": {"notes": ["at hole barriers under 0.25 eV the Fermi level is inside r²SCAN's own valence band, whose holes may hold the barrier up", "in 1 of its 2 cells the two crystals have mixed, so the interface isn't abrupt: the barrier there is that of the mixed layer found, and not of the contact's own crystal and face, and the interface energy includes the heat of that reaction, as far as this thin cell and short search let it go", "the search could add or remove atoms at the chemical potentials given, as if from a reservoir, and the interface energy includes what that gained; had the two crystals been their only source, with pure elements left over, the same cells would give 0.58 J/m², or less if those elements reacted in turn"]}, "run_times": ["structure search with the learned potential PET-MAD, 2 runs (97 to 99 atoms): 399 to 490 s each on 16 vCPUs (AMD EPYC).", "r²SCAN relaxation in our DFT code, 2 runs (97 to 99 atoms): 57 to 87 s each on 16 vCPUs (AMD EPYC).", "r²SCAN single point in our DFT code (99 atoms): 208 s on 16 vCPUs (AMD EPYC).", "r²SCAN single point in our DFT code (97 atoms): 58 s on 16 vCPUs (AMD EPYC)."]}